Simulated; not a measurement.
{"formula": "KCu2HfBr8", "space_group": "P-1", "property": "electric field gradients and quadrupole couplings", "method": {"name": "r²SCAN+U+rVV10 (U = 3 eV on Cu)", "program": "dft", "known_error": "In our tests on 74 crystals, none a known magnet or with a U, 83 quadrupole couplings lay typically 10% from the measured ones, but small ones can be far off, and in four salts with nearly degenerate d orbitals Fe's Mössbauer splittings were mostly 1.6 to 3 times too large."}, "notes": ["The gradients are for atoms at rest. Vzz is the tensor's principal value of largest size. A coupling is the size of eQVzz/h, for the isotope's tabulated quadrupole moment Q (Stone, IAEA, INDC(NDS)-0833, 2021). A site's number counts its element's sites in the structure's order.", "Spin–orbit coupling is left out, which can move the gradients at and beside Hf. In our tests it moved some heavy elements' by next to nothing, and Bi's in Bi₂Se₃ by over half.", "The gradients are those of the magnetic state, whose order, uneven filling of the orbitals or slight distortion can give a site a gradient or an asymmetry that the structure's symmetry forbids. Where it makes a site's atoms differ, the largest is given. An NQR line leaves out the hyperfine field of that order, which would split it.", "The remaining notes are on the crystal's structure and ground state.", "r²SCAN+U+rVV10 can choose the wrong magnetic order, or give one to a crystal that really has none."], "caution": "Some of these results are doubtful; see the notes after them.", "values": {"sites": {"K": {"Vzz_1e21_V_per_m2": -1.62, "asymmetry": 0.36, "isotope": "39K", "quadrupole_coupling_size_MHz": 2.36, "highest_NQR_line_MHz": 1.2}, "Cu": {"Vzz_1e21_V_per_m2": -6.04, "asymmetry": 0.65, "Vzz_axis": "at 79° to its shortest bond (to Br)", "isotope": "63Cu", "quadrupole_coupling_size_MHz": 32.1, "highest_NQR_line_MHz": 17.2}, "Hf": {"Vzz_1e21_V_per_m2": -16.7, "asymmetry": 0.39, "isotope": "177Hf", "quadrupole_coupling_size_MHz": 1360, "highest_NQR_line_MHz": 287}, "Br1": {"Vzz_1e21_V_per_m2": 16.6, "asymmetry": 0.68, "isotope": "79Br", "quadrupole_coupling_size_MHz": 124, "highest_NQR_line_MHz": 66.6}, "Br2": {"Vzz_1e21_V_per_m2": 12.0, "asymmetry": 0.17, "isotope": "79Br", "quadrupole_coupling_size_MHz": 89.6, "highest_NQR_line_MHz": 45.0}, "Br3": {"Vzz_1e21_V_per_m2": -20.7, "asymmetry": 0.8, "isotope": "79Br", "quadrupole_coupling_size_MHz": 155, "highest_NQR_line_MHz": 85.1}, "Br4": {"Vzz_1e21_V_per_m2": 24.9, "asymmetry": 0.92, "isotope": "79Br", "quadrupole_coupling_size_MHz": 186, "highest_NQR_line_MHz": 105}}}, "structure": {"cell": {"a": 6.465, "b": 6.82, "c": 8.835, "alpha": 69.79, "beta": 80.19, "gamma": 81.05}, "sites": [["K", "1a", 0, 0, 0], ["Cu", "2i", 0.5244, 0.4776, 0.1817], ["Hf", "1g", 0, 0.5, 0.5], ["Br", "2i", 0.0902, 0.5058, 0.7806], ["Br", "2i", 0.1442, 0.8554, 0.3545], ["Br", "2i", 0.3725, 0.2964, 0.4524], ["Br", "2i", 0.489, 0.7782, 0.9501]], "relaxed_in": "r²SCAN+U+rVV10 (U = 3 eV on Cu)", "starting_structure": "a calculated one from the Alexandria database"}, "ground_state": {"method": "r²SCAN+U+rVV10", "program": "dft", "energy_above_hull_meV_per_atom": 50, "magnetic_order": "antiferromagnetic"}, "notes_on_the_results": {"notes": ["By Löwdin's projections, Cu's d orbitals hold 9.71 electrons, and dxy + dx²−y² − (dxz + dyz)/2 − dz² is −0.24, with z along the axis of Vzz. These counts move charge from anions to cations, so they compare only between sites with like neighbours, and to about 0.03 electron. A positive imbalance makes Vzz more positive, but uneven p orbitals, which aren't counted, often outweigh it.", "Where the asymmetry is near 1, Vzz's sign and axis say little.", "The remaining notes are on the crystal's structure and ground state.", "The electrons with a U may settle in several states, and this is the lowest that a search found in this cell.", "Where a spin is spread over several atoms, as here, the gap in r²SCAN+U+rVV10 was mostly from a tenth to nearly all of HSE06's in our tests."]}, "run_times": {"this_property": ["r²SCAN+U+rVV10 single point with electric field gradients (24 atoms, 140 k-points, spin-polarised): 2.1 min on 16 vCPUs (Intel Xeon).", "r²SCAN+U+rVV10 single point (24 atoms, 140 k-points, spin-polarised): 3.8 min on 16 vCPUs (Intel Xeon).", "Together these used 94 vCPU-minutes."]}}